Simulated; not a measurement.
{"material": "amorphous SiO₂/largely crystalline HfO₂ with an oxide layer of 50% La and 50% Mo", "family": "dipole layers between amorphous silica and largely crystalline hafnia", "design": {"dopant": "La", "codopant": "Mo", "share": 50}, "added_cations_1e14_per_cm2": {"La": 3.63, "Mo": 3.63}, "method": "Learned potentials made this structure. NEP89 quenched the two films, and PET-MAD relaxed them, and then, with every mass set to 25 u, melted the middle of the stack at 5000 K, held it at 3200 K for 4.5 ps, cooled it to 1400 K in 9 ps and then to 100 K, and relaxed it. r²SCAN at 500 eV (PAW, Γ point, dipole correction) then relaxed it for up to 12 steps, towards 0.12 eV/Å. Atoms tagged 0 stayed where the potentials put them, and those tagged 2 moved as one body. The undoped stacks' and crystalline oxides' values were calculated beforehand in the DFT code, with the same PAW files. A threshold shift is the vacuum step of a blank, which is the same stack with a layer of HfO₂, less this stack's.", "check_against_measurements": "This method missed its check: for six elements, differences between mean shifts were 0.32 V off, where 0.25 was allowed and predicting no change gives 0.44. That supports a large change's direction, and not its size. The other quantities are unchecked. No measured shift was compared for Mo.", "limits": "There is no silicon channel, gate metal or fixed charge, and the layer was put at the interface by hand. The potentials have no explicit long-range electrostatics. PET-MAD's energies favour large dipoles more than r²SCAN's do, so it probably exaggerates differences between layers. The slab's free faces can set its gap. The melt's height is fixed by an assumed volume for each oxide, which the added thickness mostly repeats.", "note": "This is one small glass. Its step scatters from glass to glass by 0.6 to 1.2 V, depending on the layer, so only the mean of many is a prediction. A state's shares are as the DFT code divides it among the atoms, and another division would give other shares.", "zero_of_the_shifts": "The blank only adds HfO₂ to HfO₂, which should shift nothing, yet its vacuum step lies 0.26 ± 0.05 V from that of the stack with no layer, for an unknown cause. So the zero of these shifts is unsure by about that much, and those from the blank were mostly more negative than the measured ones.", "threshold_shift_of_all_cells_V": {"mean": -0.446, "standard_error": 0.066, "cells": 127, "mean_from_the_stack_with_no_layer": -0.179}, "r2SCAN": {"vacuum_step_hafnia_less_silica_eV": -1.81, "slab_gap_eV": 2.974, "highest_filled_state_shares": {"O": 0.96, "Si": 0.0, "Hf": 0.04, "La": 0.0, "Mo": 0.0}, "lowest_empty_state_shares": {"O": 0.36, "Si": 0.01, "Hf": 0.02, "La": 0.04, "Mo": 0.57}, "threshold_shift_V": 0.285, "largest_force_left_eV_per_angstrom": 0.105, "dopants": {"La": {"effective_coordination_number": 5.76, "oxygen_bond_angstrom": 2.46, "share_of_its_oxygens_on_Si": 0.09, "share_of_its_oxygens_on_Hf": 0.77}, "Mo": {"effective_coordination_number": 3.88, "oxygen_bond_angstrom": 1.778, "share_of_its_oxygens_on_Si": 0.12, "share_of_its_oxygens_on_Hf": 0.47}}, "Si_O_Si_bridges": 46, "oxygens_on_one_Si": 4, "O_O_bonds": 0}, "structure_from_the_learned_potentials": {"cell_angstrom": [10.5, 10.5, 30.0], "elements": "O Si Si O O O Si O O O O Si O Si Si O Si Si O O O Si Si O O O O O O O O O Si O O O Si Si O O O Si O O O O Si O Si O Si O O O O Si O O Si Si O O Si Si O O Si O Si O O O Hf O O Hf O O Hf O O O Hf Hf Hf O O Hf O O Hf O O Hf O O O Hf O O O O O O Hf Hf O O O O O O O O O O O Hf Hf O O O O O O Hf Hf O O Hf O O Hf Hf Hf O O O O Hf O Hf Hf Hf O O O La La O O O O O O Mo O O O O Mo La O O Mo O La O O Mo", "tags": "11011110011110101111101110110111100101000000001100000110011111001001000012212211222112212211122211111112211121121222122111212212221122222111122111111111111111111111111111", "positions_angstrom": [[1.412, 2.391, 9.448], [1.825, 8.167, 9.298], [0.545, 3.571, 8.745], [0.478, 2.323, 11.913], [10.423, 4.466, 9.963], [9.096, 0.676, 13.018], [4.746, 2.424, 11.524], [4.433, 6.752, 5.158], [5.133, 9.379, 5.654], [8.249, 2.533, 11.514], [4.853, 5.483, 9.396], [9.56, 5.624, 10.733], [9.292, 8.704, 12.304], [8.955, 9.348, 6.795], [5.306, 9.495, 13.714], [5.259, 4.156, 5.214], [0.175, 8.088, 11.706], [8.5, 9.696, 13.34], [3.881, 5.93, 16.15], [5.223, 1.439, 10.268], [8.353, 5.082, 11.692], [8.358, 6.497, 8.049], [2.756, 9.56, 11.66], [5.828, 3.639, 11.661], [3.195, 2.964, 11.251], [4.256, 7.725, 7.596], [8.917, 6.554, 9.564], [0.007, 6.468, 11.753], [6.817, 6.023, 7.972], [4.674, 1.737, 12.966], [7.468, 3.766, 13.939], [6.859, 9.719, 13.224], [6.199, 0.727, 9.176], [9.848, 2.943, 7.771], [9.446, 10.3, 8.009], [4.127, 9.522, 12.54], [4.066, 5.213, 5.592], [1.833, 2.087, 10.991], [5.896, 3.523, 7.625], [5.955, 1.586, 5.699], [10.474, 4.151, 5.482], [6.244, 3.152, 6.079], [1.408, 8.662, 7.832], [2.59, 8.597, 5.591], [10.284, 9.016, 5.87], [8.441, 7.936, 7.369], [7.384, 3.852, 11.247], [9.622, 0.691, 10.402], [6.064, 0.06, 6.313], [7.864, 3.404, 5.892], [1.165, 8.214, 6.299], [2.559, 4.74, 5.145], [1.379, 4.453, 7.648], [7.544, 1.597, 8.726], [2.291, 0.603, 11.464], [1.242, 4.994, 6.096], [0.971, 6.608, 6.128], [2.482, 6.668, 9.164], [9.515, 1.587, 11.759], [8.563, 0.391, 9.225], [7.221, 10.028, 9.755], [7.237, 4.135, 9.666], [9.262, 3.897, 6.557], [3.867, 6.323, 8.385], [2.953, 8.995, 10.147], [5.434, 0.229, 7.813], [4.122, 8.143, 5.998], [0.434, 8.338, 10.116], [6.134, 4.733, 8.686], [9.126, 5.378, 7.198], [7.634, 10.082, 6.156], [3.843, 5.244, 7.192], [1.703, 1.996, 18.286], [5.644, 7.583, 23.038], [5.643, 10.306, 22.845], [8.261, 2.421, 19.426], [9.144, 7.582, 23.037], [7.396, 5.096, 24.8], [8.81, 6.425, 20.237], [2.218, 3.28, 19.878], [9.146, 10.306, 22.846], [0.393, 2.656, 24.85], [9.144, 3.804, 24.427], [0.712, 4.595, 19.588], [9.124, 10.121, 20.733], [3.893, 5.097, 24.8], [9.142, 2.332, 23.037], [5.336, 2.643, 17.807], [3.893, 7.905, 24.852], [7.394, 2.655, 24.855], [2.329, 10.102, 20.806], [2.617, 0.451, 19.09], [9.524, 4.428, 15.967], [9.145, 9.053, 24.428], [0.395, 7.905, 24.851], [0.395, 10.347, 24.802], [6.948, 5.511, 16.162], [0.848, 7.694, 18.513], [7.647, 1.17, 21.154], [5.184, 7.627, 18.593], [4.283, 9.346, 20.659], [6.952, 9.302, 20.256], [5.12, 5.288, 13.889], [0.393, 5.097, 24.8], [2.145, 3.803, 24.426], [3.816, 6.254, 18.093], [0.374, 0.565, 21.106], [1.402, 8.55, 20.177], [7.394, 10.346, 24.802], [9.381, 8.351, 19.717], [8.574, 4.459, 19.683], [9.146, 5.056, 22.842], [6.026, 2.549, 19.836], [2.145, 10.305, 22.845], [5.645, 5.057, 22.844], [5.645, 2.332, 23.039], [3.962, 1.313, 21.255], [5.645, 3.803, 24.427], [7.394, 6.468, 23.326], [8.746, 0.477, 18.953], [1.522, 8.738, 12.377], [2.09, 5.953, 19.052], [2.145, 2.331, 23.037], [7.159, 6.65, 21.236], [3.894, 2.656, 24.853], [3.894, 1.216, 23.328], [5.679, 0.5, 20.438], [7.395, 7.904, 24.854], [2.143, 5.056, 22.844], [2.144, 9.052, 24.428], [7.454, 3.117, 17.706], [4.178, 6.335, 21.078], [0.393, 6.467, 23.326], [5.645, 9.053, 24.428], [0.393, 1.217, 23.327], [2.144, 7.583, 23.035], [3.894, 10.347, 24.803], [1.386, 0.53, 16.885], [0.144, 5.95, 20.99], [8.34, 5.011, 17.541], [5.368, 3.028, 15.746], [7.393, 1.217, 23.328], [3.894, 6.468, 23.326], [5.496, 7.748, 20.574], [2.921, 8.428, 15.199], [10.163, 5.916, 18.29], [10.299, 2.731, 18.972], [4.251, 3.912, 20.922], [3.197, 1.706, 14.564], [4.652, 4.422, 18.552], [5.604, 0.532, 18.357], [9.404, 1.145, 16.127], [3.508, 2.005, 17.181], [2.621, 7.989, 17.72], [4.814, 10.385, 15.002], [0.815, 4.575, 15.816], [8.967, 9.325, 14.869], [1.598, 3.602, 14.582], [2.794, 6.443, 13.323], [10.261, 8.906, 17.166], [3.716, 6.997, 14.612], [3.733, 9.88, 17.188], [7.761, 6.728, 18.433], [5.314, 7.916, 14.203], [10.445, 10.352, 15.785], [0.992, 0.203, 14.426], [7.862, 8.996, 17.863], [1.482, 3.928, 17.374], [1.19, 6.235, 15.688], [6.227, 4.412, 14.884]]}, "structure_after_r2SCAN": {"cell_angstrom": [10.5, 10.5, 30.0], "elements": "O Si Si O O O Si O O O O Si O Si Si O Si Si O O O Si Si O O O O O O O O O Si O O O Si Si O O O Si O O O O Si O Si O Si O O O O Si O O Si Si O O Si Si O O Si O Si O O O Hf O O Hf O O Hf O O O Hf Hf Hf O O Hf O O Hf O O Hf O O O Hf O O O O O O Hf Hf O O O O O O O O O O O Hf Hf O O O O O O Hf Hf O O Hf O O Hf Hf Hf O O O O Hf O Hf Hf Hf O O O La La O O O O O O Mo O O O O Mo La O O Mo O La O O Mo", "tags": "11011110011110101111101110110111100101000000001100000110011111001001000012212211222112212211122211111112211121121222122111212212221122222111122111111111111111111111111111", "positions_angstrom": [[1.428, 2.394, 9.46], [1.856, 8.163, 9.278], [0.545, 3.571, 8.745], [0.52, 2.261, 11.912], [10.418, 4.445, 9.964], [9.168, 0.65, 13.064], [4.8, 2.353, 11.522], [4.433, 6.752, 5.158], [5.133, 9.379, 5.654], [8.31, 2.489, 11.472], [4.855, 5.482, 9.399], [9.566, 5.606, 10.726], [9.446, 8.682, 12.361], [8.955, 9.348, 6.795], [5.429, 9.242, 13.586], [5.259, 4.156, 5.214], [0.28, 8.034, 11.709], [8.618, 9.652, 13.377], [4.241, 5.437, 16.009], [5.236, 1.35, 10.279], [8.374, 5.034, 11.695], [8.358, 6.497, 8.049], [2.846, 9.501, 11.609], [5.892, 3.557, 11.626], [3.25, 2.878, 11.264], [4.256, 7.725, 7.596], [8.921, 6.552, 9.57], [0.044, 6.428, 11.735], [6.817, 6.023, 7.972], [4.792, 1.673, 12.972], [7.7, 3.327, 14.014], [6.989, 9.599, 13.207], [6.216, 0.672, 9.178], [9.848, 2.943, 7.771], [9.446, 10.3, 8.009], [4.244, 9.463, 12.445], [4.066, 5.213, 5.592], [1.872, 2.036, 10.991], [5.896, 3.523, 7.625], [5.955, 1.586, 5.699], [10.474, 4.151, 5.482], [6.244, 3.152, 6.079], [1.408, 8.662, 7.832], [2.59, 8.597, 5.591], [10.284, 9.016, 5.87], [8.441, 7.936, 7.369], [7.436, 3.799, 11.196], [9.632, 0.599, 10.435], [6.064, 0.06, 6.313], [7.864, 3.404, 5.892], [1.165, 8.214, 6.299], [2.559, 4.74, 5.145], [1.379, 4.453, 7.648], [7.557, 1.567, 8.778], [2.32, 0.534, 11.47], [1.242, 4.994, 6.096], [0.971, 6.608, 6.128], [2.48, 6.654, 9.162], [9.558, 1.534, 11.767], [8.572, 0.344, 9.247], [7.229, 9.958, 9.728], [7.267, 4.132, 9.635], [9.262, 3.897, 6.557], [3.867, 6.323, 8.385], [3.017, 8.994, 10.077], [5.434, 0.229, 7.813], [4.122, 8.143, 5.998], [0.49, 8.342, 10.13], [6.134, 4.733, 8.686], [9.126, 5.378, 7.198], [7.634, 10.082, 6.156], [3.843, 5.244, 7.192], [1.955, 1.317, 18.343], [5.974, 6.834, 23.037], [5.973, 9.557, 22.844], [8.524, 1.802, 19.437], [9.474, 6.834, 23.036], [7.726, 4.348, 24.798], [9.171, 5.793, 20.261], [2.591, 2.635, 19.844], [9.476, 9.557, 22.844], [0.723, 1.907, 24.848], [9.474, 3.055, 24.425], [1.105, 3.978, 19.621], [9.454, 9.478, 20.714], [4.223, 4.348, 24.798], [9.472, 1.583, 23.036], [5.614, 2.024, 17.759], [4.223, 7.156, 24.85], [7.724, 1.906, 24.854], [2.647, 9.357, 20.774], [2.985, -0.138, 19.152], [9.744, 3.963, 15.977], [9.475, 8.304, 24.427], [0.725, 7.156, 24.85], [0.725, 9.598, 24.801], [7.169, 4.989, 16.233], [1.146, 7.045, 18.254], [7.934, 0.493, 21.149], [5.518, 6.926, 18.601], [4.598, 8.633, 20.661], [7.246, 8.626, 20.247], [5.516, 5.012, 13.822], [0.723, 4.348, 24.798], [2.475, 3.054, 24.425], [4.144, 5.637, 17.971], [0.717, -0.141, 21.103], [1.722, 7.908, 19.936], [7.724, 9.597, 24.801], [9.692, 7.715, 19.752], [8.72, 3.83, 19.686], [9.476, 4.308, 22.841], [6.295, 1.855, 19.79], [2.475, 9.557, 22.844], [5.975, 4.308, 22.842], [5.975, 1.583, 23.038], [4.299, 0.612, 21.269], [5.975, 3.054, 24.425], [7.724, 5.719, 23.325], [9.05, -0.143, 18.948], [1.686, 8.594, 12.351], [2.408, 5.302, 18.91], [2.475, 1.582, 23.036], [7.497, 5.977, 21.238], [4.224, 1.907, 24.851], [4.224, 0.468, 23.326], [5.968, -0.199, 20.404], [7.725, 7.156, 24.852], [2.473, 4.308, 22.842], [2.474, 8.304, 24.426], [7.718, 2.474, 17.683], [4.504, 5.624, 21.105], [0.723, 5.718, 23.324], [5.975, 8.304, 24.427], [0.723, 0.468, 23.325], [2.474, 6.834, 23.034], [4.224, 9.598, 24.802], [1.698, -0.24, 17.002], [0.496, 5.261, 21.038], [8.561, 4.401, 17.599], [5.535, 2.608, 15.734], [7.723, 0.468, 23.327], [4.224, 5.719, 23.324], [5.813, 7.031, 20.58], [3.223, 7.868, 15.154], [10.417, 5.246, 18.383], [10.596, 2.132, 19.118], [4.617, 3.206, 20.909], [3.403, 1.403, 14.601], [4.964, 3.786, 18.486], [5.92, -0.165, 18.303], [9.914, 0.893, 16.372], [3.755, 1.398, 17.178], [2.984, 7.368, 17.637], [4.931, 10.02, 14.936], [1.029, 4.125, 15.936], [9.064, 9.253, 14.912], [1.824, 3.366, 14.579], [2.989, 5.941, 13.275], [10.435, 8.33, 17.073], [4.046, 6.515, 14.443], [4.005, 9.31, 17.126], [8.068, 6.128, 18.476], [5.477, 7.623, 13.852], [10.669, 9.966, 15.854], [1.19, -0.109, 14.505], [8.06, 8.384, 17.922], [1.673, 3.212, 17.349], [1.401, 5.805, 16.128], [6.436, 3.993, 14.9]]}, "run_times": ["melt and quench of 2 cells with the learned potential PET-MAD, 64 runs (170 atoms): 2,538 to 6,444 s each on 4 vCPUs (AMD EPYC, Intel Xeon).", "r²SCAN relaxation, 128 runs (170 atoms): 143 to 1,009 s each on 16 vCPUs (AMD EPYC, Intel Xeon).", "HSE06 single point, 4 runs (170 atoms): 505 to 1,265 s each on 16 vCPUs (AMD EPYC, Intel Xeon)."]}